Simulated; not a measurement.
{"formula": "CuAlS2", "space_group": "I-42d", "property": "point defect", "of": {"defect": "Mn on Cu's site"}, "method": {"name": "DD-RSH-CAM supercell at one k-point, with the atoms held where r²SCAN left them after a search in PBEsol, and corrected for its size", "program": "VASP 6.6.1, with our DFT code for the band gap and the permittivities, and pydefect 0.10.1 for the correction", "known_error": "Only four levels of V to Ni in semiconductors were checked, which were 0.5 eV from measured ones on average and up to 1.2."}, "notes": ["Charges from +4 to −4 were calculated, in a supercell of 48 atoms whose images lie 9.9 Å apart. There, at one mean-value k-point, away from Γ, VASP relaxed 45 defect structures with PBEsol, and then, with r²SCAN, the best at each charge that the defect held. A relaxation stops, often at its first step in the second functional, once it is predicted to gain under 4 meV more in the first or 8 meV in the second, and that gain is counted. One that runs out of steps may have up to 50 meV left. The size correction (after Kumagai and Oba) uses a static permittivity of 7.8 to 8.1 by axis.", "Where Mn has a partly filled d or f shell, its levels are less sure, since its structures and spins are r²SCAN's, and a hybrid too can misplace such a shell.", "Only the nearest neighbours are listed, so longer bonds may be left out.", "The remaining notes are on the crystal's structure and ground state.", "r²SCAN puts Cu's and Ag's filled d levels too high, so such a compound's gap is typically 0.6 to 1.1 eV too narrow, and can close."], "values": {"host_band_gap_eV": 3.94, "stable_charges": [1, 0], "transition_levels": [{"charges": "+1/0", "above_valence_band_eV": 3.75, "below_conduction_band_eV": 0.2}]}, "structure": {"cell": {"a": 5.294, "c": 10.478}, "sites": [["Cu", "4a", 0, 0, 0], ["Al", "4b", 0, 0, 0.5], ["S", "8d", 0.2568, 0.25, 0.125]], "relaxed_in": "r²SCAN", "starting_structure": "a measured one from the Crystallography Open Database"}, "ground_state": {"method": "r²SCAN", "program": "our DFT code", "energy_above_hull_meV_per_atom": 0, "magnetic_order": "none"}, "notes_on_the_results": {"notes": ["VASP then ran DD-RSH-CAM on five of the defect's structures and on the perfect cell, with the atoms held. Those are the states that were stable in r²SCAN or might become so, and the hybrid hasn't tested any other charge. The valence-band top is the perfect cell's highest level, moved by r²SCAN's step from its k-point to the true top, and the gap of 3.9 eV is DD-RSH-CAM's by our DFT code. DD-RSH-CAM's share of exact exchange falls from 100% at short range to 17% at long range, which is the inverse of the crystal's electronic permittivity, and is half way between at 0.4 Å. In our tests DD-RSH-CAM gives Cu₂O its measured gap, but makes those of CuCl, CuBr and CuI 0.5 to 0.8 eV too wide.", "As the Fermi level rises through the gap, the defect's charge goes from +1 to 0. (+1/0) lies 3.75 eV above the valence-band top and 0.20 eV below the conduction-band bottom. No negative state was found to be stable in the gap (though the crossing (0/−1) lies only 0.36 eV inside the conduction band).", "Counting from the valence-band top, the study from r²SCAN's energies, in HSE06's gap of 3.2 eV, has (+1/0) at 2.52 eV. That puts (+1/0) 0.64 eV below HSE06's conduction-band bottom.", "At a charge of +1, with five unpaired electrons and 99% of the atoms' spin on one Mn, it has 4 S at 2.40 Å, where Cu had 4 S at 2.31 Å. At a charge of 0, with four unpaired electrons and 97% of the atoms' spin on one Mn, it has 4 S at 2.38 Å, where Cu had 4 S at 2.31 Å."]}, "run_times": {"this_property": ["Our DFT code, r²SCAN DFPT permittivity and Born charges with their ground state (8 atoms, 5×5×5 k-mesh, 6×6×6 k-mesh for the field's response in a reduced basis): 89 s on 16 vCPUs (AMD EPYC).", "Our DFT code, RPA@r²SCAN dielectric matrix at one q-point with its ground state (8 atoms, 9 k-points, 1,318 empty bands, 150 eV screening cutoff): 67 s on 16 vCPUs (Intel Xeon).", "Our DFT code, DD-RSH-CAM single point (8 atoms, 75 k-points): 21 s on 16 vCPUs (AMD EPYC).", "Our DFT code, DD-RSH-CAM's screened stand-in single point with band energies (8 atoms, 75 k-points, bands at 2 k-points): 32 s on 16 vCPUs (Intel Xeon).", "Our DFT code, r²SCAN single point (8 atoms, 75 k-points): 2 s on 4 vCPUs (AMD EPYC).", "Our DFT code, HSE06 single point with band energies (8 atoms, 75 k-points, bands at 2 k-points): 17 s on 16 vCPUs (AMD EPYC).", "Our DFT code, r²SCAN single point with band energies (8 atoms, 147 k-points, bands at 4 k-points): 3 s on 4 vCPUs (AMD EPYC).", "Our DFT code, r²SCAN DFPT Γ-point phonons, permittivity and Born charges with their ground state (8 atoms, 5×5×5 k-mesh, 6×6×6 k-mesh for the field's response in a reduced basis): 66 s on 16 vCPUs (AMD EPYC).", "pydefect, finite-size charge corrections, 55 runs: 2 to 3 s each on 4 vCPUs, summing to 1.9 min.", "Its runs, timed or not, include those on the perfect crystal, and the semilocal search for the defect's structures."]}}